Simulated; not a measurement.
{"material": "Pt(111) on Ga₂O₃(100) (β-gallia structure)", "family": "metal films on oxides and halides", "design": {"metal": "Pt(111)", "substrate": "Ga2O3(100)"}, "interface": "Pt(111) on Ga₂O₃(100) (β-gallia structure)", "metal_structure": "fcc", "model": "A clean film on a clean face, at 0 K. It is strained to a common cell with at least six of its atoms to a layer, and never to a smaller one or a multiple of that, even where the two lattices match, so it usually meets the face at many different sites. The work of adhesion is the work to part them, or twice the metal's surface energy if that is less. The contact angle follows from it by the Young–Dupré equation.", "method": "r²SCAN+rVV10 with PAW at 450 eV, in the DFT code. The learned potential PET-MAD searched for the face's reconstruction and the film's placing, and DFT relaxed the lowest that it found, with the ceramic's lower half held and the film's outer layers rigid. There is no dipole correction. Each material's crystal and surface energy, and an insulator's band edges, were calculated once beforehand, and aren't among this design's timed runs.", "check_against_measurements": {"summary": "The work of adhesion was compared with published wetting, mostly read at second hand (Harding 1970, Ogino 1973, Li 1992, Gladkikh 2015, and others). Nearly all is of liquid drops, whose works were divided by 0.78, the median ratio of the liquids' measured tensions to the calculated surface energies. On 46 pairs, changes were 0.73 J/m² off, against 0.84 for predicting none, but changes of substrate alone were no better than predicting none, and Fe, Co and Ni on silica came out about 1 J/m² too low. So the least change is supported only for a change of metal. A single contact angle, fitted to all pairs, does better, at 0.60. Pairs that reacted in the laboratory were left out, though some are allowed here, such as Ti on MgO. The angle was not scored, and the height and the barrier are unchecked. Three pairs that were found later, on Y₂O₃ and BaTiO₃, were missed by 0.4 to 0.6 J/m², and leave those figures nearly as they are. Only 16 of the listed crystals were compared, so the rest are unchecked, as are films of Sb, Bi and compounds.", "properties": {"work of adhesion": {"bar": "missed, with an error in a change of 0.73 J/m² where at most 0.45 was allowed, and 73% of signs right where 80% were needed", "least_change_taken_as_resolved": "0.8 J/m²"}}, "failed": {"a work of adhesion's change between two substrates": "an error in a change of 0.68 J/m², against a bar of 0.45 and 0.60 for predicting no change"}}, "work_of_adhesion_J_per_m2": 0.83, "work_to_part_J_per_m2": 0.83, "work_to_part_before_sides_relax_J_per_m2": 1.01, "work_to_part_by_PET_MAD_J_per_m2": 0.41, "contact_angle_degrees": 127, "metal_surface_energy_J_per_m2": 2.1, "ceramic_surface_energy_mean_of_both_faces_J_per_m2": 0.88, "first_layer_above_highest_ceramic_atom_angstrom": 2.43, "first_layer_to_nearest_ceramic_atom": {"Pt–O": {"least_angstrom": 2.37, "mean_angstrom": 2.91}, "Pt–Ga": {"least_angstrom": 2.68, "mean_angstrom": 3.21}}, "area_angstrom2": 52.7, "film_principal_strains": [0.0437, -0.054], "angle_as_laid_between_film_shortest_in_plane_bond_and_face_shortest_repeat_degrees": 32.5, "k_mesh": [4, 3, 1], "electron_barrier_with_HSE06_edges_eV": 1.47, "ceramic_HSE06_gap_on_its_mesh_eV": 4.26, "barrier_range_over_the_middle_atoms_eV": 0.55, "barrier_definition": "The bulk's HSE06 conduction edge, lined up on the electrostatic potential at the slab's middle atoms, less the slab's r²SCAN+rVV10 Fermi level. The range is the span of those atoms' line-ups. That span is between single sites of a thin, relaxed slab, and isn't the mean's error. In 101 test designs the innermost atoms alone moved the mean by at most about 0.25 eV.", "bulk_HSE06_and_r2SCAN_edges_seconds_on_16_CPUs": 66, "structure_relaxed_by_PET_MAD": {"cell_angstrom": [[0.0, 5.794, 0.0], [-9.097, 0.0, 0.0], [0.0, 0.0, 30.43]], "elements": ["O", "O", "O", "O", "O", "O", "Ga", "Ga", "Ga", "Ga", "Ga", "Ga", "O", "O", "O", "O", "O", "O", "Ga", "Ga", "Ga", "Ga", "Ga", "Ga", "O", "O", "O", "O", "O", "O", "O", "O", "O", "O", "O", "O", "Ga", "Ga", "Ga", "Ga", "Ga", "Ga", "O", "O", "O", "O", "O", "O", "Ga", "Ga", "Ga", "Ga", "Ga", "Ga", "O", "O", "O", "O", "O", "O", "Pt", "Pt", "Pt", "Pt", "Pt", "Pt", "Pt", "Pt", "Pt", "Pt", "Pt", "Pt", "Pt", "Pt", "Pt", "Pt", "Pt", "Pt", "Pt", "Pt", "Pt", "Pt", "Pt", "Pt", "Pt", "Pt", "Pt", "Pt", "Pt", "Pt", "Pt", "Pt"], "positions_angstrom": [[-6.066, 5.622, 5.5], [-3.034, 5.622, 5.5], [-0.001, 5.622, 5.5], [-6.063, 3.113, 5.521], [-3.031, 3.113, 5.521], [-9.095, 3.113, 5.521], [-4.549, 4.37, 5.765], [-1.517, 4.37, 5.765], [-7.582, 4.37, 5.765], [-6.063, 1.465, 6.404], [-3.031, 1.465, 6.404], [-9.096, 1.465, 6.404], [-4.548, 1.456, 7.475], [-1.515, 1.456, 7.475], [-7.58, 1.456, 7.475], [-4.548, 4.403, 7.658], [-1.515, 4.403, 7.658], [-7.58, 4.403, 7.658], [-6.064, 4.366, 8.669], [-3.032, 4.366, 8.669], [-9.096, 4.366, 8.669], [-4.548, 1.556, 9.451], [-1.516, 1.556, 9.451], [-7.581, 1.556, 9.451], [-6.064, 2.764, 9.529], [-3.032, 2.764, 9.529], [0.0, 2.764, 9.529], [-6.064, 0.158, 9.618], [-3.032, 0.158, 9.618], [0.0, 0.158, 9.618], [-4.527, 1.333, 11.472], [-1.515, 1.338, 11.472], [-7.597, 1.331, 11.467], [-4.525, 4.534, 11.561], [-1.514, 4.527, 11.549], [-7.596, 4.535, 11.55], [-6.062, 5.73, 11.61], [-3.02, 5.745, 11.626], [-0.007, 5.744, 11.624], [-4.515, 2.925, 12.43], [-1.515, 2.928, 12.433], [-7.6, 2.926, 12.413], [-6.063, 2.905, 13.407], [-3.006, 2.898, 13.512], [-9.109, 2.9, 13.492], [-6.062, 0.06, 13.54], [-2.992, 0.052, 13.604], [-0.026, 0.051, 13.6], [-4.55, 0.039, 14.582], [-1.508, 0.031, 14.674], [-7.57, 0.038, 14.585], [-6.062, 2.932, 15.31], [-3.08, 2.927, 15.451], [-9.042, 2.926, 15.418], [-4.578, 4.213, 15.464], [-1.5, 4.214, 15.654], [-7.552, 4.212, 15.475], [-4.58, 1.647, 15.491], [-1.496, 1.626, 15.683], [-7.546, 1.648, 15.498], [-1.418, 1.392, 17.967], [-8.212, -0.007, 18.113], [-5.961, 1.456, 18.148], [-3.727, -0.017, 18.11], [-1.41, 4.373, 17.978], [-8.261, 2.889, 18.092], [-5.965, 4.312, 18.14], [-3.675, 2.893, 18.087], [-2.148, 2.92, 20.374], [-8.995, 1.469, 20.367], [-6.713, 2.914, 20.439], [-4.415, 1.469, 20.425], [-2.137, 0.028, 20.34], [-8.997, 4.36, 20.366], [-6.705, 0.016, 20.432], [-4.415, 4.363, 20.425], [-2.875, 4.375, 22.663], [-0.601, 2.927, 22.663], [-7.423, 4.375, 22.663], [-5.149, 2.927, 22.663], [-2.875, 1.478, 22.663], [-0.601, 0.03, 22.663], [-7.423, 1.478, 22.663], [-5.149, 0.03, 22.663], [-1.359, 1.478, 24.93], [-8.181, 0.03, 24.93], [-5.907, 1.478, 24.93], [-3.633, 0.03, 24.93], [-1.359, 4.375, 24.93], [-8.181, 2.927, 24.93], [-5.907, 4.375, 24.93], [-3.633, 2.927, 24.93]]}, "structure_relaxed_by_DFT": {"cell_angstrom": [[0.0, 5.794, 0.0], [-9.097, 0.0, 0.0], [0.0, 0.0, 30.43]], "elements": ["O", "O", "O", "O", "O", "O", "Ga", "Ga", "Ga", "Ga", "Ga", "Ga", "O", "O", "O", "O", "O", "O", "Ga", "Ga", "Ga", "Ga", "Ga", "Ga", "O", "O", "O", "O", "O", "O", "O", "O", "O", "O", "O", "O", "Ga", "Ga", "Ga", "Ga", "Ga", "Ga", "O", "O", "O", "O", "O", "O", "Ga", "Ga", "Ga", "Ga", "Ga", "Ga", "O", "O", "O", "O", "O", "O", "Pt", "Pt", "Pt", "Pt", "Pt", "Pt", "Pt", "Pt", "Pt", "Pt", "Pt", "Pt", "Pt", "Pt", "Pt", "Pt", "Pt", "Pt", "Pt", "Pt", "Pt", "Pt", "Pt", "Pt", "Pt", "Pt", "Pt", "Pt", "Pt", "Pt", "Pt", "Pt"], "positions_angstrom": [[-6.066, 5.622, 5.5], [-3.034, 5.622, 5.5], [-0.001, 5.622, 5.5], [-6.063, 3.113, 5.521], [-3.031, 3.113, 5.521], [-9.095, 3.113, 5.521], [-4.549, 4.37, 5.765], [-1.517, 4.37, 5.765], [-7.582, 4.37, 5.765], [-6.063, 1.465, 6.404], [-3.031, 1.465, 6.404], [-9.096, 1.465, 6.404], [-4.548, 1.456, 7.475], [-1.515, 1.456, 7.475], [-7.58, 1.456, 7.475], [-4.548, 4.403, 7.658], [-1.515, 4.403, 7.658], [-7.58, 4.403, 7.658], [-6.064, 4.366, 8.669], [-3.032, 4.366, 8.669], [-9.096, 4.366, 8.669], [-4.548, 1.556, 9.451], [-1.516, 1.556, 9.451], [-7.581, 1.556, 9.451], [-6.064, 2.764, 9.529], [-3.032, 2.764, 9.529], [0.0, 2.764, 9.529], [-6.064, 0.158, 9.618], [-3.032, 0.158, 9.618], [0.0, 0.158, 9.618], [-4.529, 1.329, 11.451], [-1.518, 1.335, 11.454], [-7.598, 1.327, 11.449], [-4.529, 4.526, 11.528], [-1.518, 4.522, 11.526], [-7.599, 4.528, 11.524], [-6.064, 5.722, 11.604], [-3.023, 5.738, 11.622], [-0.01, 5.737, 11.62], [-4.517, 2.923, 12.412], [-1.52, 2.926, 12.425], [-7.608, 2.923, 12.403], [-6.065, 2.899, 13.374], [-3.014, 2.897, 13.485], [-9.114, 2.897, 13.47], [-6.064, 0.05, 13.513], [-3.003, 0.044, 13.576], [-0.03, 0.044, 13.57], [-4.556, 0.031, 14.563], [-1.515, 0.026, 14.648], [-7.574, 0.031, 14.557], [-6.065, 2.923, 15.273], [-3.08, 2.921, 15.434], [-9.049, 2.92, 15.408], [-4.584, 4.201, 15.427], [-1.508, 4.207, 15.606], [-7.551, 4.199, 15.421], [-4.587, 1.644, 15.451], [-1.507, 1.626, 15.633], [-7.548, 1.645, 15.444], [-1.439, 1.421, 17.993], [-8.235, 0.009, 18.099], [-5.994, 1.488, 18.118], [-3.752, 0.007, 18.109], [-1.436, 4.394, 18.001], [-8.295, 2.909, 18.041], [-5.995, 4.324, 18.116], [-3.688, 2.912, 18.048], [-2.151, 2.914, 20.332], [-8.99, 1.468, 20.331], [-6.716, 2.914, 20.379], [-4.425, 1.473, 20.373], [-2.149, 0.02, 20.336], [-8.99, 4.36, 20.332], [-6.7, 0.018, 20.382], [-4.425, 4.357, 20.375], [-2.868, 4.368, 22.605], [-0.594, 2.919, 22.605], [-7.416, 4.368, 22.605], [-5.142, 2.919, 22.605], [-2.868, 1.47, 22.605], [-0.594, 0.022, 22.605], [-7.416, 1.47, 22.605], [-5.142, 0.022, 22.605], [-1.352, 1.47, 24.872], [-8.175, 0.022, 24.872], [-5.9, 1.47, 24.872], [-3.626, 0.022, 24.872], [-1.352, 4.368, 24.872], [-8.175, 2.919, 24.872], [-5.9, 4.368, 24.872], [-3.626, 2.919, 24.872]]}, "run_times": ["search of a film's placings with PET-MAD (92 atoms): 48 s on 16 vCPUs (Intel Xeon).", "r²SCAN+rVV10 relaxation of a slab, 5 runs (32 to 92 atoms): 34 to 438 s each on 16 vCPUs (AMD EPYC).", "r²SCAN+rVV10 levels of a slab (92 atoms): 70 s on 16 vCPUs (AMD EPYC)."]}